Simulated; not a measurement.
{"formula": "C14H13AuClN3", "space_group": "P-1", "property": "Bader charges", "method": {"name": "r²SCAN+rVV10, with Bader's analysis of the density", "program": "our DFT code", "known_error": "In our tests on over 100 crystals, our DFT code's and VASP's mean charges of an element differed by 0.01 e in the median, and by about 0.3 e at most, in perchlorates, where our DFT code's match a calculation with all the electrons."}, "notes": ["Sites are numbered by element in the order of the structure's list, and are given only where an element's atoms differ by 0.05 e or more.", "A Bader charge is not an oxidation state: in a salt it's usually smaller, and in an alloy it also counts how the atoms share the space.", "Our own script averages the atoms' charges, and gives any maximum of the density on a bond between two like atoms of a non-metal or metalloid to those atoms.", "The values leave out spin–orbit coupling.", "The remaining notes are on the crystal's structure and ground state.", "In a crystal of molecules, the gap in r²SCAN+rVV10 was typically 35 to 45% narrower than by G₀W₀ in our tests.", "With spin–orbit coupling a gap in r²SCAN+rVV10 is usually too narrow, so it needn't be nearer the real one than the gap without."], "values": {"mean_charges_e": {"N": -1.33, "H": 0.08, "Au": 0.22, "C": 0.24, "Cl": -0.57}, "charges_of_unlike_sites_e": {"H1": 0.09, "H2": 0.09, "H3": 0.05, "H4": 0.07, "H5": 0.05, "H6": 0.12, "H7": 0.07, "H8": 0.06, "H9": 0.06, "H10": 0.07, "H11": 0.08, "H12": 0.07, "H13": 0.1, "C1": -0.02, "C2": -0.04, "C3": 0.37, "C4": 0.39, "C5": -0.02, "C6": 0.4, "C7": -0.01, "C8": 0.98, "C9": 0.54, "C10": 0.33, "C11": 0.55, "C12": -0.04, "C13": -0.04, "C14": -0.03}, "mean_basin_volumes_Å3": {"N": 12.5, "H": 6.3, "Au": 30.3, "C": 10.2, "Cl": 31.7}}, "structure": {"cell": {"a": 7.304, "b": 9.101, "c": 10.641, "alpha": 80.49, "beta": 83.39, "gamma": 72.71}, "sites": [["N", "2i", 0.1356, 0.158, 0.1893], ["N", "2i", 0.2062, 0.8143, 0.4344], ["N", "2i", 0.2336, 0.2898, 0.0189], ["H", "2i", 0.0347, 0.9162, 0.659], ["H", "2i", 0.0097, 0.3014, 0.4187], ["H", "2i", 0.0108, 0.5781, 0.4139], ["H", "2i", 0.0357, 0.9652, 0.2201], ["H", "2i", 0.1249, 0.7221, 0.2225], ["H", "2i", 0.2363, 0.6034, 0.0227], ["H", "2i", 0.229, 0.4437, 0.8501], ["H", "2i", 0.307, 0.6232, 0.568], ["H", "2i", 0.2801, 0.1379, 0.5996], ["H", "2i", 0.329, 0.2429, 0.8349], ["H", "2i", 0.3611, 0.3575, 0.4485], ["H", "2i", 0.462, 0.3422, 0.9026], ["H", "2i", 0.4632, 0.0468, 0.2726], ["Au", "2i", 0.2608, 0.9732, 0.969], ["C", "2i", 0.0553, 0.3681, 0.333], ["C", "2i", 0.0581, 0.5209, 0.3296], ["C", "2i", 0.0869, 0.0332, 0.2764], ["C", "2i", 0.1182, 0.3033, 0.2209], ["C", "2i", 0.1231, 0.6042, 0.2197], ["C", "2i", 0.1814, 0.3875, 0.1113], ["C", "2i", 0.1861, 0.5391, 0.1079], ["C", "2i", 0.2059, 0.1499, 0.0659], ["C", "2i", 0.2508, 0.9294, 0.3525], ["C", "2i", 0.3187, 0.3325, 0.8935], ["C", "2i", 0.3461, 0.7153, 0.5019], ["C", "2i", 0.433, 0.9508, 0.3378], ["C", "2i", 0.4233, 0.153, 0.5905], ["C", "2i", 0.4668, 0.2742, 0.5074], ["Cl", "2i", 0.3383, 0.775, 0.845]], "relaxed_in": "r²SCAN+rVV10", "starting_structure": "a measured one from the Crystallography Open Database"}, "ground_state": {"method": "r²SCAN+rVV10", "program": "our DFT code", "energy_above_hull_meV_per_atom": 209, "magnetic_order": "none"}, "notes_on_the_results": {"notes": ["The basins leave out 2% of the cell, where the density is under 0.001 electrons per bohr³."]}, "run_times": {"this_property": ["Our DFT code, r²SCAN+rVV10 single point with Bader charges (64 atoms, 60 k-points): 66 s on 16 vCPUs (Intel Xeon)."]}}